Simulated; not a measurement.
{"formula": "Mg2RhZn6", "space_group": "P-3m1", "property": "relaxed structure and formation energy", "method": {"name": "r²SCAN", "program": "dft", "known_error": "On alloys and other crystals with few anions or none in our tests, it missed measured formation enthalpies by 0.05 eV per atom and volumes by 1.5% on average. Its competing phases and elements may have used any of our builds. Put on one zero, their energies agreed within 0.13 meV per atom in nine of ten, but about one magnetic run in fifty ended in another state."}, "notes": ["A learned potential took the relaxation's first steps, and DFT finished it. No distortion of lower symmetry was looked for, except any that an order of spins or orbitals brings, so the crystal may be unstable against one.", "The hull is built from a list of measured and predicted phases of these elements, in the same method. Most of those were relaxed by a learned potential and then loosely by DFT, which in a few left the potential's cell as it was.", "In our tests the cohesive energies of 22 transition metals missed by 0.4 eV per atom on average, and a compound carries its elements' errors in proportion.", "The states at the Fermi level are averaged over about 0.1 eV.", "The formation energy is relative to hcp Mg, fcc Rh and hcp Zn.", "Our list of phases has no other structure of this formula, so none was compared."], "structure": {"cell": {"a": 5.108, "c": 6.363}, "sites": [["Mg", "2d", "1/3", "2/3", 0.0771], ["Rh", "1a", 0, 0, 0], ["Zn", "6i", 0.1696, 0.8304, 0.6733]], "relaxed_in": "r²SCAN", "before_relaxation": {"source": "a calculated one from the Alexandria database", "space_group": "P-3m1", "cell": {"a": 5.147, "c": 6.537}, "sites": [["Mg", "2d", "1/3", "2/3", 0.0733], ["Rh", "1a", 0, 0, 0], ["Zn", "6i", 0.169, 0.831, 0.6746]]}}, "values": {"formation_energy_eV_per_atom": -0.194, "energy_above_hull_meV_per_atom": 92, "cohesive_energy_eV_per_atom": 2.16, "band_gap_eV": 0.0, "states_at_fermi_level_per_eV_per_atom": 0.31, "unenhanced_sommerfeld_coefficient_mJ_per_K2_per_mol_of_atoms": 0.73, "density_g_per_cm3": 6.28, "volume_Å3_per_atom": 15.98, "magnetic_order": "none", "dimensions_of_bonding": 3, "is_polar": false, "nearest_neighbours_Å": {"Zn–Zn": 2.51, "Rh–Zn": 2.56, "Mg–Zn": 2.95}, "neighbours": {"Mg": "9 Zn (3 at 2.95 and 6 at 3.01 Å), 3 Rh at 2.99 Å and 3 Mg at 3.11 Å", "Rh": "6 Zn at 2.56 Å and 6 Mg at 2.99 Å [icosahedron]", "Zn": "6 Zn (2 at 2.51, 2 at 2.60 and 2 at 2.67 Å), 1 Rh at 2.56 Å and 3 Mg (1 at 2.95 and 2 at 3.01 Å)"}, "lowest_mixture_of_other_formulas": [{"formula": "Mg2RhZn3", "space_group": "R-3m", "share_of_atoms": 0.359, "formation_energy_eV_per_atom": -0.399, "structure_is_from": "Alexandria"}, {"formula": "Rh2Zn11", "space_group": "I-43m", "share_of_atoms": 0.333, "formation_energy_eV_per_atom": -0.275, "structure_is_from": "the Materials Project"}, {"formula": "MgZn2", "space_group": "P6_3/mmc", "share_of_atoms": 0.308, "formation_energy_eV_per_atom": -0.165, "structure_is_from": "the Materials Project"}], "energy_above_that_mixture_meV_per_atom": 92}, "notes_on_the_results": {"notes": ["No lower state came from starting with parallel or opposed spins."]}, "run_times": {"relaxation_and_ground_state": ["The learned potential PET-MAD, first guess at the structure, which DFT may not use (9 atoms): 11 s on 4 vCPUs (AMD EPYC).", "r²SCAN single point, 6 runs (9 atoms): from 6 s (100 k-points, spin-polarised) to 15 s (800 k-points) on 4 vCPUs, summing to 58 s.", "r²SCAN single point, 3 runs (18 atoms, 144 k-points, spin-polarised, light settings): 7 to 24 s each on 16 vCPUs (Intel Xeon), summing to 42 s.", "r²SCAN relaxation (9 atoms, 288 k-points, 5 steps): 8 s on 16 vCPUs (Intel Xeon).", "r²SCAN single point with band energies (9 atoms, 384 k-points, bands at 195 k-points): 7 s on 16 vCPUs (Intel Xeon).", "Together these used 20 vCPU-minutes."]}}